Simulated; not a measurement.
{"formula": "Y3GaS", "space_group": "Cmcm", "property": "magnetic moments under pressure", "method": {"name": "r²SCAN+rVV10, from cells of slightly less and more volume with the shape and atoms relaxed, at 0 K", "program": "dft", "known_error": "In our tests of r²SCAN on three strongly magnetic metals, the net moment's fall with pressure was within 12% of the measured one in two of them, but three times too small in YFe₂, and in 29 crystals whose d ln m/d ln V was 1 or more, another meta-GGA found no magnetic order in half, and typically differed by a factor of two in the rest."}, "caution": "The crystal's structure or ground state is in some doubt; see the notes after the results.", "structure": {"cell": {"a": 3.901, "b": 12.74, "c": 9.992}, "sites": [["Y", "4c", 0, 0.0711, 0.25], ["Y", "8f", 0, 0.3589, 0.0641], ["Ga", "4c", 0, 0.7467, 0.25], ["S", "4a", 0, 0, 0]], "relaxed_in": "r²SCAN+rVV10", "starting_structure": "a guess, made by putting other elements into another crystal's structure, and relaxing or resizing it with learned potentials"}, "values": {"log_moment_slope_with_log_volume": 1.93, "hydrostatic_bulk_modulus_GPa": 72.4}, "ground_state": {"method": "r²SCAN+rVV10", "program": "dft", "energy_above_hull_meV_per_atom": 9, "magnetic_order": "ferromagnetic"}, "notes_on_the_results": {"notes": ["With 2% less and more volume (steps of 0.02 in ln V), and the shape and atoms relaxed, in the same magnetic order, the pressure changes by +1.51 and −1.39 GPa, which is a bulk modulus of 72.4 GPa. Each 1% of volume changes a by 0.32%, b by 0.40% and c by 0.28%.", "The integral of the spin density's size, which is 0.16 μB per atom, changes by −3.45% when squeezed and by +4.27% when stretched, so d ln m/d ln V is 1.93. The net moment changes by −0.015 and +0.007 μB per formula unit.", "The remaining notes are on the crystal's structure and ground state.", "DFT often gives a metal weak moments that the real one lacks, so this one's may not be real."]}, "run_times": {"this_property": ["r²SCAN+rVV10 relaxation in a fixed cell, 8 runs (10 atoms, 432 k-points, spin-polarised): from 42 s (2 steps) to 97 s (3 steps) on 16 vCPUs, summing to 8.1 min."]}}